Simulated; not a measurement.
{"formula": "CaFeIrC2", "space_group": "Cm", "property": "magnetic moments under pressure", "method": {"name": "r²SCAN, from cells of slightly less and more volume with the shape and atoms relaxed, at 0 K", "program": "dft", "known_error": "In our tests of r²SCAN on three strongly magnetic metals, the net moment's fall with pressure was within 12% of the measured one in two of them, but three times too small in YFe₂, and in 29 crystals whose d ln m/d ln V was 1 or more, another meta-GGA found no magnetic order in half, and typically differed by a factor of two in the rest."}, "notes": ["The values leave out spin–orbit coupling.", "The remaining notes are on the crystal's structure and ground state.", "r²SCAN can give a metal moments that are too large, or that the real one lacks, and can choose the wrong order."], "caution": "The crystal's structure or ground state is in some doubt; see the notes after the results.", "values": {"log_moment_slope_with_log_volume": 0.18, "hydrostatic_bulk_modulus_GPa": 88.1}, "structure": {"cell": {"a": 10.788, "b": 3.521, "c": 3.713, "beta": 107.14}, "sites": [["Ca", "2a", 0, 0, 0], ["Fe", "2a", 0.2337, 0, 0.7317], ["Ir", "2a", 0.7583, 0, 0.2496], ["C", "2a", 0.3446, 0, 0.2301], ["C", "2a", 0.6631, 0, 0.6421]], "relaxed_in": "r²SCAN", "starting_structure": "a guess, made by putting other elements into a structure that a learned potential had relaxed, and scaling its cell"}, "ground_state": {"method": "r²SCAN", "program": "dft", "energy_above_hull_meV_per_atom": 395, "magnetic_order": "antiferromagnetic"}, "notes_on_the_results": {"notes": ["With 2% less and more volume (steps of 0.02 in ln V), and the shape and atoms relaxed, in the same magnetic order, the pressure changes by +1.78 and −1.75 GPa, which is a bulk modulus of 88.1 GPa. Each 1% of volume changes a by 0.37%, b by −0.08% and c by 0.62%, and the angles too.", "The integral of the spin density's size, which is 0.31 μB per atom, changes by −0.35% when squeezed and by +0.39% when stretched, so d ln m/d ln V is 0.18.", "The remaining notes are on the crystal's structure and ground state.", "The crystal's relaxation began in space group I-4m2 with 5 atoms in the primitive cell, and didn't keep that symmetry.", "Against the structure on which the magnetic orders were first compared, the lowest one's relaxation strains the crystal by up to 4.1% and shifts atoms by up to 0.31 Å."]}, "run_times": {"this_property": ["r²SCAN relaxation in a fixed cell, 9 runs (10 atoms, 768 k-points, spin-polarised): from 37 s (2 steps) to 82 s (6 steps) on 16 vCPUs (AMD EPYC), summing to 9.8 min."]}}